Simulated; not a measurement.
{"material": "Two layers of WSe₂, parallel, at −4% biaxial strain", "series": ["Two layers of WSe₂, parallel: the biaxial strain changes"], "method": "Plane-wave PAW DFT in VASP, with static nuclei and a dipole correction, for a free-standing stack. It's relaxed in r²SCAN+rVV10 at 380 eV and 12×12 k-points, and again in each of rev-vdW-DF2, optB86b-vdW and LDA, on that method's own lattice. The lattice is the lone layer's, with the stated strain (positive is tensile). HSE06-D3(BJ) gives single points on the r²SCAN+rVV10 structures, at 350 eV and 9×9 k-points. Levels are generalised Kohn–Sham ones, on the mesh and the lines of symmetry, or for HSE06 on its mesh and at the main method's edges and valleys. Spin–orbit coupling is left out unless it's named, and starts with spin were tried in r²SCAN+rVV10. Each layer's type of structure is assumed, and it may never have been made in that form. The whole upper layer is shifted along the cell's long diagonal, and at each shift only its mean place in the plane is held. Each stacking keeps its symmetry, which in the hollows is threefold. Barriers and stresses are read from a Fourier series through those energies and slopes. Real bilayers switch by moving their walls, so the barrier gives no coercive field. The FFT grids are set by hand, so that compared runs share them, and VASP warns wherever one is under its accurate size.", "definitions": "In the eclipsed stacking the facing anions lie over each other, and the hollow ones are a third and two thirds of the cell's long diagonal from it. A stacking's letters are its planes' sites from the bottom, with capitals for the anions and a space between layers. Two layers are parallel if the sites run the same way from the first plane of each to its second. The binding energy is against the layers alone on the same lattice, per area of one interface, and a spacing is between the facing planes of atoms. The potential's step is the electrostatic potential in the vacuum above less that below, and so is positive where the dipole points up. An electron's vacuum level is that much higher below than above. The polarisation is the dipole per area, which is ε₀ times the step. The moved electrons are those that cross the middle of a gap as the layers are put together.", "known_errors": ["Against measurements, r²SCAN+rVV10's mean absolute error, as a share of their mean, is 16% for the steps of BN's and four dichalcogenides' parallel stacks of 2 to 6 layers (chiefly Wang et al., arXiv:2108.07659, and Cao et al., arXiv:2407.20303; 14 values, mostly too low; 18% in changes between like cases, with 13 of 16 the right way; mark met); 2.8% for a BN bilayer's steps up to 1.7 GPa (arXiv:2609.30491; 5 values, mostly too high; 13% in changes between like cases, with 10 of 10 the right way; mark met); 6% for the splittings at K between the layers of WSe₂ (2 values; 36% in changes between like cases, with 1 of 1 the right way; mark met); 7% for bilayers' shear modes (10 values, mostly too low; 29% in changes between like cases, with 4 of 4 the right way; mark met); 6% for their breathing modes (7 values, mostly too low; 48% in changes between like cases, with 5 of 5 the right way; mark met); 51% for a shear wall's width in WS₂ (Weston et al., arXiv:1911.12664, who don't define it; 1 value, too high; mark missed); 0.3% for hexagonal layers' lattice constants, against their bulk crystals' (11 values, mostly too high; 2.2% in changes between like cases, with 53 of 53 the right way; mark met); 1.6% for the distances between layers' middles, against their bulk crystals' (13 values, mostly too high; 3.4% in changes between like cases, with 67 of 67 the right way; mark met). The marks are our own, and were set beforehand.", "Barriers and binding energies weren't checked against measurements. In an early sample of these bilayers, the bridge's energy differs from the RPA's by 6% (40 cases, and 30% at worst) in r²SCAN+rVV10, and by 77% (40 cases, mostly above, and 124% at worst) in HSE06-D3(BJ). Neither the RPA nor HSE06-D3(BJ) has its own spacings, on which that energy depends steeply.", "The LDA has no long-range dispersion. Its binding energies in an early sample of bilayers differ from r²SCAN+rVV10's by 34% (144 cases, mostly below, and 50% at worst).", "In an early sample, Quantum ESPRESSO differs from VASP by 7% (47 cases, mostly below, and at worst −9.9 against +1.9 mV) in the step, and 11% (56 cases, mostly below, and 18% at worst) in the bridge's energy. Each such percentage is the sum of the differences' sizes over the sum of the values'. A later case can differ by more than the sample's worst.", "A Janus layer's own step differs between the codes through Quantum ESPRESSO's potentials, which were made for PBE. In one MoSSe layer its step is 11% under VASP's with PseudoDojo's and 5% over with SG15's, while harder potentials move VASP's by under 2%.", "Band edges and gaps weren't checked against measurements. These methods' gaps, HSE06's included, are usually under a free layer's quasiparticle gap."], "layers_from_the_bottom": [{"layer": "WSe₂", "structure": "trigonal prismatic (H)", "r²SCAN+rVV10": {"own_lattice_constant_A": 3.303, "strain_percent": -4.0, "size_of_its_own_step_V": 0.0}}], "symmetry": "The two hollow stackings are each other's mirror images, with the same energy and opposite dipoles. So only the first is listed, and the bridge and the eclipsed stacking have no vertical dipole.", "lattice_constant_A": {"r²SCAN+rVV10": 3.171, "rev-vdW-DF2": 3.167, "optB86b-vdW": 3.165, "LDA": 3.122}, "binding_energy_in_the_lower_hollow_meV_per_A2": {"r²SCAN+rVV10": 22.42, "LDA": 12.06}, "stackings": {"first hollow": {"sites": "AbA BcB", "spacing_A": {"r²SCAN+rVV10": 3.338, "rev-vdW-DF2": 3.248, "optB86b-vdW": 3.262, "LDA": 3.158}, "potential's_step_mV": {"r²SCAN+rVV10": -34.1, "rev-vdW-DF2": -37.0, "optB86b-vdW": -34.8, "LDA": -45.5, "HSE06-D3(BJ)": -31.7}, "upward_force_left_on_the_upper_layer_eV_per_A_per_cell": {"HSE06-D3(BJ)": -0.173}, "electrons_moved_up_1e12_per_cm2": {"r²SCAN+rVV10": [0.95]}, "rise_of_the_mean_potential_at_the_atoms_between_the_layers_mV": {"r²SCAN+rVV10": -31.9, "rev-vdW-DF2": -34.1, "rev-vdW-DF2 with spin–orbit coupling": -33.8, "optB86b-vdW": -32.0, "LDA": -41.4, "HSE06": -30.0}, "shear_mode_of_rigid_layers_per_cm": {"r²SCAN+rVV10": 13.1, "optB86b-vdW": 13.7, "LDA": 15.3}, "breathing_mode_of_rigid_layers_per_cm": {"r²SCAN+rVV10": 24.4, "rev-vdW-DF2": 24.9, "optB86b-vdW": 24.5, "LDA": 24.3}, "gap_eV": {"r²SCAN+rVV10": 1.425, "rev-vdW-DF2": 1.181, "rev-vdW-DF2 with spin–orbit coupling": 0.889, "optB86b-vdW": 1.19, "LDA": 1.168, "HSE06": 1.792}, "valence_and_conduction_edges_against_the_vacuum_above_eV": {"r²SCAN+rVV10": [-5.199, -3.774], "rev-vdW-DF2": [-5.184, -4.003], "rev-vdW-DF2 with spin–orbit coupling": [-4.98, -4.09], "optB86b-vdW": [-5.131, -3.941], "LDA": [-5.235, -4.068], "HSE06": [-5.354, -3.562]}, "their_places": {"r²SCAN+rVV10": ["K, with 0% and 100% on the layers from the bottom", "0.53 of the way from Γ to K, with 55% and 45% on the layers from the bottom"], "rev-vdW-DF2 with spin–orbit coupling": ["K, with 1% and 99% on the layers from the bottom", "0.56 of the way from Γ to K, with 56% and 44% on the layers from the bottom"], "HSE06": ["K, with 0% and 100% on the layers from the bottom", "0.53 of the way from Γ to K, with 55% and 45% on the layers from the bottom"]}, "splitting_of_the_top_two_filled_levels_at_K_meV": {"r²SCAN+rVV10": 39.0, "rev-vdW-DF2": 43.0, "rev-vdW-DF2 with spin–orbit coupling": 45.0, "optB86b-vdW": 40.0, "LDA": 54.0, "HSE06": 38.0}}, "bridge": {"sites": "midway between the hollows", "energy_over_the_first_hollow_meV_per_cell": {"r²SCAN+rVV10": 11.86, "LDA": 14.9, "HSE06-D3(BJ)": 27.28}, "spacing_A": {"r²SCAN+rVV10": 3.437, "LDA": 3.29}, "upward_force_left_on_the_upper_layer_eV_per_A_per_cell": {"HSE06-D3(BJ)": -0.165}}, "eclipsed": {"sites": "AbA AbA", "energy_over_the_first_hollow_meV_per_cell": {"r²SCAN+rVV10": 59.84, "LDA": 57.27, "HSE06-D3(BJ)": 129.65}, "spacing_A": {"r²SCAN+rVV10": 3.877, "rev-vdW-DF2": 3.793, "optB86b-vdW": 3.8, "LDA": 3.823}, "upward_force_left_on_the_upper_layer_eV_per_A_per_cell": {"HSE06-D3(BJ)": -0.137}}}, "sliding_between_the_hollows": {"change_in_the_step_from_the_first_to_the_second_mV": {"r²SCAN+rVV10": 68.2, "rev-vdW-DF2": 74.0, "optB86b-vdW": 69.6, "LDA": 91.1, "HSE06-D3(BJ)": 63.5}, "half_the_change_in_polarisation_pC_per_m": {"r²SCAN+rVV10": 0.302, "rev-vdW-DF2": 0.328, "optB86b-vdW": 0.308, "LDA": 0.403, "HSE06-D3(BJ)": 0.281}, "methods_agree_on_that_change's_sign": "yes", "barrier_from_the_lower_hollow_meV_per_cell": {"r²SCAN+rVV10": 11.86, "LDA": 14.9}, "barrier_from_the_lower_hollow_meV_per_A2": {"r²SCAN+rVV10": 1.362, "LDA": 1.765}, "largest_shear_stress_out_of_the_lower_hollow_MPa": {"r²SCAN+rVV10": 374.0, "LDA": 499.0}}, "lone_wall_between_opposite_domains": {"model": "These are worked out from each method's sliding curve and the layer's stiffness, by the continuum Frenkel–Kontorova model of two flat sheets that share the strain, and not from a cell with a wall in it. A shear wall runs along the slip, and a tensile one across it. The width is the slip over its steepest gradient.", "layer's_C11_and_C12_N_per_m": {"r²SCAN+rVV10": [179.3, 32.9], "rev-vdW-DF2": [172.1, 30.0], "optB86b-vdW": [173.2, 30.3], "LDA": [184.3, 30.7]}, "shear_wall's_energy_eV_per_nm": {"r²SCAN+rVV10": 0.964, "optB86b-vdW": 1.002, "LDA": 1.117}, "shear_wall's_width_nm": {"r²SCAN+rVV10": 5.3, "optB86b-vdW": 4.98, "LDA": 4.7}, "tensile_wall's_energy_eV_per_nm": {"r²SCAN+rVV10": 1.509, "optB86b-vdW": 1.56, "LDA": 1.731}, "tensile_wall's_width_nm": {"r²SCAN+rVV10": 8.3, "optB86b-vdW": 7.75, "LDA": 7.28}}, "r²SCAN+rVV10_along_the_long_diagonal": {"shift_from_the_eclipsed_stacking_A": [0.0, 0.915, 1.831, 2.289, 2.746], "energy_meV_per_cell": [59.84, 36.44, 0.0, 6.73, 11.86], "spacing_A": [3.877, 3.633, 3.338, 3.402, 3.437], "potential's_step_mV": [0.0, -5.9, -34.1, -21.3, 0.0]}, "second_code": {"method": "rev-vdW-DF2 in Quantum ESPRESSO, with PseudoDojo's norm-conserving potentials at 90 Ry, on VASP's structures", "bridge's_energy_over_the_first_hollow_meV_per_cell": {"Quantum ESPRESSO": 11.27}, "first_hollow's_step_mV": {"VASP": -37.0, "Quantum ESPRESSO": -34.7}}, "r²SCAN+rVV10_structure_in_the_first_hollow": {"cell_A": [[2.7462, -1.5855, 0.0], [2.7462, 1.5855, 0.0], [0.0, 0.0, 25.0]], "fractional_positions": {"Se": "0.0000 0.0000 0.2959; 0.0000 0.0000 0.4333; 0.3333 0.3333 0.5668; 0.3333 0.3333 0.7042", "W": "0.3333 0.3333 0.3645; 0.6667 0.6667 0.6355"}}, "run_times": ["rev-vdW-DF2 single point in Quantum ESPRESSO, 2 runs (6 atoms): 336 to 342 s each on 16 vCPUs (AMD EPYC)."]}